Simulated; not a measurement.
{"formula": "LaTaIr2Al", "space_group": "I-4m2", "property": "relaxed structure and formation energy", "method": {"name": "r²SCAN", "program": "dft", "known_error": "On alloys and other crystals with few anions or none in our tests, it missed measured formation enthalpies by 0.05 eV per atom and volumes by 1.5% on average. Its competing phases and elements may have used any of our builds. Put on one zero, their energies agreed within 0.13 meV per atom in nine of ten, but about one magnetic run in fifty ended in another state."}, "notes": ["A learned potential took the relaxation's first steps, and DFT finished it. No distortion of lower symmetry was looked for, except any that an order of spins or orbitals brings, so the crystal may be unstable against one.", "The values with spin–orbit coupling rest on a further run, with no atom moved. All the others leave it out.", "The hull is built from a list of measured and predicted phases of these elements, in the same method. Most of those were relaxed by a learned potential and then loosely by DFT, which in a few left the potential's cell as it was.", "In our tests the cohesive energies of 22 transition metals missed by 0.4 eV per atom on average, and a compound carries its elements' errors in proportion.", "The states at the Fermi level are averaged over about 0.1 eV.", "Our list of phases has no other structure of this formula, so none was compared."], "caution": "Some of these results are doubtful; see the notes after them.", "values": {"formation_energy_eV_per_atom": -0.821, "energy_above_hull_meV_per_atom": 13, "cohesive_energy_eV_per_atom": 6.77, "band_gap_eV": 0.0, "states_at_fermi_level_per_eV_per_atom": 1.2, "unenhanced_sommerfeld_coefficient_mJ_per_K2_per_mol_of_atoms": 2.83, "density_g_per_cm3": 12.17, "volume_Å3_per_atom": 19.95, "magnetic_order": "none", "formation_energy_with_spin_orbit_eV_per_atom": -0.83, "band_gap_with_spin_orbit_eV": 0.0, "states_at_fermi_level_with_spin_orbit_per_eV_per_atom": 0.93, "dimensions_of_bonding": 3, "is_polar": false, "nearest_neighbours_Å": {"Ir–Al": 2.58, "Ta–Ir": 2.58, "La–Ir": 3.25}, "neighbours": {"La": "8 Ir at 3.25 Å, 4 Ta at 3.52 Å and 4 Al at 3.52 Å", "Ta": "4 Ir at 2.58 Å, 4 Al at 2.97 Å and 4 La at 3.52 Å [distorted cuboctahedron]", "Ir": "2 Ta at 2.58 Å, 2 Al at 2.58 Å, 1 Ir at 2.65 Å and 4 La at 3.25 Å", "Al": "4 Ir at 2.58 Å, 4 Ta at 2.97 Å and 4 La at 3.52 Å [distorted cuboctahedron]"}, "lowest_mixture_of_other_formulas": [{"formula": "La2Ir2Al", "space_group": "C2/c", "share_of_atoms": 0.5, "formation_energy_eV_per_atom": -0.878, "structure_is_from": "Alexandria"}, {"formula": "TaIr3Al2", "space_group": "P4/mmm", "share_of_atoms": 0.3, "formation_energy_eV_per_atom": -0.958, "structure_is_from": "Alexandria"}, {"formula": "Ta3Ir", "space_group": "Pm-3n", "share_of_atoms": 0.2, "formation_energy_eV_per_atom": -0.542, "structure_is_by_analogy": true}], "energy_above_that_mixture_meV_per_atom": 13}, "structure": {"cell": {"a": 4.198, "c": 11.322}, "sites": [["La", "2a", 0, 0, 0], ["Ta", "2c", 0, 0.5, 0.25], ["Ir", "4e", 0, 0, 0.3828], ["Al", "2d", 0, 0.5, 0.75]], "relaxed_in": "r²SCAN", "before_relaxation": {"source": "a calculated one from the Alexandria database", "space_group": "I-4m2", "cell": {"a": 4.214, "c": 11.366}, "sites": [["La", "2a", 0, 0, 0], ["Ta", "2c", 0, 0.5, 0.25], ["Ir", "4e", 0, 0, 0.3832], ["Al", "2d", 0, 0.5, 0.75]]}}, "notes_on_the_results": {"notes": ["The formation energy is relative to double hcp La, bcc Ta, fcc Ir and fcc Al.", "The relaxed crystal is itself among the listed phases, one from Alexandria.", "No lower state came from starting with parallel or opposed spins.", "Spin–orbit coupling's change in the states at the Fermi level is so large that it may come from a sharp peak in the density of states, and is then unreliable."]}, "run_times": {"relaxation_and_ground_state": ["The learned potential PET-MAD, first guess at the structure, which DFT may not use (5 atoms): 11 s on 4 vCPUs (AMD EPYC).", "r²SCAN single point, 15 runs: from 8 s (5 atoms, 400 k-points, light settings) to 32 s (10 atoms, 200 k-points, spin-polarised, light settings) on 4 vCPUs (AMD EPYC), summing to 3.5 min.", "r²SCAN single point, 2 runs (10 atoms, spin-polarised, light settings): 9 s (200 k-points) and 15 s (288 k-points) on 16 vCPUs (AMD EPYC).", "r²SCAN relaxation (5 atoms, 400 k-points, 5 steps): 12 s on 4 vCPUs (AMD EPYC).", "r²SCAN single point with band energies (5 atoms, 512 k-points, bands at 187 k-points): 22 s on 4 vCPUs (AMD EPYC).", "r²SCAN single point with density of states (5 atoms, 243 k-points, 1,944-point k-mesh for the density of states): 15 s on 4 vCPUs (AMD EPYC).", "r²SCAN+SOC single point with density of states (5 atoms, 243 k-points, 1,944-point k-mesh for the density of states): 14 s on 16 vCPUs (AMD EPYC).", "Together these used 28 vCPU-minutes."]}}